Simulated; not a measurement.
{"material": "amorphous Hf₅₉La₃₂Sr₉ oxynitride with 30% N", "nominal_atomic_percent": {"Hf": 23.4, "La": 12.69, "N": 18.1, "O": 42.24, "Sr": 3.57}, "how_its_cells_were_made": "The learned potential PET-MAD-S 1.6 cooled 6 melts of about 100 atoms (starting temperature 4400 to 4500 K) at 96 to 99 K/ps, with its pressure corrected to DFT's, to 45% of their starting temperature, and then to 300 K in a few ps. VASP, in r²SCAN+rVV10 without spin, then relaxed each glass's atoms and volume at 0 K. Springs kept the hot anions from pairing. So fast a quench leaves more disorder than a real glass has, and the composition may really crystallise or unmix.", "cell": "Number 4 of 6. One cell's values scatter about the glass's.", "atoms_in_the_cell": {"Hf": 24, "La": 13, "N": 19, "O": 42, "Sr": 3}, "structure": {"method": "A learned potential's quench, last relaxed in r²SCAN+rVV10 by our DFT code.", "cubic_cell_side_angstrom": 11.453, "positions_angstrom": {"Hf": [[11.06, 4.87, 5.04], [4.03, 5.97, 7.02], [6.85, 4.2, 10.47], [11.05, 4.55, 2.08], [8.47, 10.04, 8.56], [7.03, 8.14, 0.28], [4.9, 5.99, 0.9], [9.73, 4.08, 8.38], [1.23, 1.16, 1.21], [4.04, 11.15, 3.38], [4.57, 3.14, 8.08], [0.37, 10.55, 3.51], [1.7, 1.28, 5.72], [5.24, 0.38, 6.38], [10.92, 9.93, 6.5], [11.06, 0.62, 8.75], [9.98, 1.8, 3.29], [8.27, 1.51, 7.04], [6.54, 3.75, 5.67], [8.01, 10.39, 5.36], [4.77, 2.08, 0.27], [6.8, 1.26, 3.34], [10.74, 7.06, 7.6], [1.27, 3.7, 7.63]], "La": [[2.16, 7.38, 9.94], [7.52, 4.61, 2.6], [9.73, 6.35, 10.96], [1.98, 3.95, 10.86], [5.54, 7.57, 4.08], [9.55, 1.95, 11.32], [9.48, 7.9, 3.35], [2.82, 0.18, 9.12], [3.86, 9.75, 0.55], [2.73, 8.81, 6.04], [3.36, 4.24, 4.15], [1.86, 7.09, 2.22], [11.08, 9.76, 0.13]], "N": [[8.33, 1.62, 2.0], [10.02, 10.1, 4.57], [9.4, 8.66, 7.36], [9.88, 3.74, 3.81], [11.22, 4.97, 7.14], [0.92, 1.63, 7.56], [7.06, 10.9, 7.22], [6.24, 2.09, 7.08], [4.65, 4.2, 6.16], [0.89, 5.3, 3.47], [2.25, 11.13, 2.32], [6.09, 3.02, 3.89], [6.07, 11.12, 4.54], [7.3, 9.18, 9.99], [2.91, 4.62, 8.38], [11.19, 2.6, 1.51], [9.69, 11.4, 7.22], [0.73, 0.69, 10.75], [5.52, 4.08, 0.64]], "O": [[5.2, 0.85, 2.04], [3.76, 9.16, 3.75], [9.51, 11.1, 10.12], [4.63, 0.17, 10.91], [4.98, 7.68, 11.19], [10.92, 11.4, 1.89], [11.31, 7.46, 9.48], [9.99, 6.52, 5.26], [0.58, 10.4, 8.3], [3.19, 7.57, 7.94], [3.18, 6.43, 5.31], [0.09, 3.66, 9.4], [6.75, 2.16, 10.78], [2.84, 2.43, 1.05], [0.18, 8.69, 2.75], [1.57, 3.37, 5.56], [4.05, 10.42, 7.2], [3.2, 9.51, 9.88], [5.51, 7.31, 6.64], [9.37, 2.05, 8.73], [1.27, 10.64, 5.46], [3.55, 1.57, 7.25], [5.93, 4.55, 8.79], [9.45, 5.74, 1.86], [7.62, 8.54, 4.71], [3.0, 5.87, 0.21], [8.44, 1.15, 4.9], [4.02, 6.05, 2.72], [0.31, 1.2, 4.19], [8.93, 4.07, 10.44], [1.59, 8.56, 0.4], [6.5, 6.8, 2.08], [3.85, 2.51, 9.94], [0.38, 5.55, 0.5], [0.57, 8.13, 6.53], [6.14, 9.56, 1.37], [9.1, 8.37, 0.81], [3.55, 0.9, 4.83], [8.51, 3.6, 6.75], [7.01, 5.51, 4.69], [7.25, 6.1, 11.13], [9.13, 5.98, 8.55]], "Sr": [[5.24, 8.85, 8.64], [7.08, 11.3, 0.03], [7.8, 6.78, 6.61]]}}, "density": {"method": "The volume that VASP's r²SCAN+rVV10 gave after the learned potential's quench.", "known_error": "It was 4% from the measured density (root mean square) in 45 oxide glasses and dense films.", "g_per_cm3": 8.06}, "thermal_conductivity": {"method": "Calculated by the harmonic theory of Allen and Feldman, in r²SCAN+rVV10 without spin, by our plane-wave PAW DFT code. That relaxed the cell's atoms again at its volume, to 0.003 eV/Å, and found its force constants by perturbation theory, at 500 eV and Γ. They were interpolated to 4×4×4 wavevectors, with the long-ranged forces of the Born charges. A mode's diffusivity sums its couplings to the others by the heat flux, and we gave that sum's delta function a Gaussian's standard deviation of 0.94 meV, which is four spacings of the lower half of the modes. The modes have Bose–Einstein statistics, and the structure is frozen at every temperature. Anharmonicity, the long free paths of sound waves, any electrons' heat and a film's interfaces are left out.", "known_error": "It usually reads low, and it failed its check on films. For about 55 bulk oxide glasses at room temperature, it gave a median 0.8 of the measured value, and 0.65 to 1.1 for eight in ten. About a quarter of those were measured as diffusivities, which we multiplied by our own heat capacities. For 19 oxide and nitride films the median was 0.8 too, but that range was 0.5 to 1.6, and it predicted the changes between one laboratory's films no better than assuming none. In–Zn and In–Ga–Zn oxides read 0.45 to 0.75, and no oxide of Hf or Zr could be checked. Other temperatures are nearly unchecked, and the cold values can be much lower still, as Si₃N₄'s was at 100 K.", "at_300_k_w_per_m_k": 0.719, "along_x_y_and_z_at_300_k_w_per_m_k": [0.714, 0.73, 0.711], "by_temperature_w_per_m_k": {"100 K": 0.393, "150 K": 0.518, "200 K": 0.61, "250 K": 0.674, "300 K": 0.719, "400 K": 0.773, "500 K": 0.803, "600 K": 0.821}}, "dielectric_response": {"method": "Perturbation theory in r²SCAN+rVV10 by our DFT code, on a shifted 2×2×2 mesh, with the ions' part from the harmonic modes at Γ. One soft mode can dominate that part in a cell.", "known_error": "These weren't themselves checked against measurements. In 356 oxide cells both constants were a median 2% above those of a method in VASP, whose static constant erred by about 25% against measured oxides. That one was 1.6 to 1.8 times too high for five of nine films with much La or Zr, and only 0.4 to 0.6 of the four highest measured constants, those of Nb₂O₅, SrTa₂O₆, LaLuO₃ and a bismuth borate.", "electronic_dielectric_constant": 5.02, "static_dielectric_constant": 21.5, "mean_born_charges_e": {"Hf": 4.52, "La": 4.23, "N": -3.14, "O": -2.66, "Sr": 2.54}}, "run_times": ["r²SCAN+rVV10 relaxation, perturbation theory with a field and Allen–Feldman sums in our DFT code (101 atoms): 943 s on 16 vCPUs (AMD EPYC)."]}